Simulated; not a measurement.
{"formula": "SrAcGa3", "space_group": "Cmcm", "property": "optical response and colour of a metal", "method": {"name": "r²SCAN", "program": "dft", "known_error": "In our tests on 21 metals, its reflectance near 633 nm missed the measured one by 4 percentage points in the median, but by 19 to 28 in copper, TiN and AuAl₂, and in an earlier test by 38 in VN."}, "notes": ["The spectrum is that of independent particles, without local fields or spin–orbit coupling. The free electrons' damping isn't calculated, but taken as 0.1 eV. The transitions between bands are smeared by 0.1 eV, and their lifetimes, which would smooth peaks and dips, are left out.", "A reflectance is a flat surface's at normal incidence, and the colour is that of its mirror reflection in daylight. They and ε are means over polarisations. The film is free-standing and has that mean ε, and the sunlight is AM1.5G. The sphere is far smaller than the wavelength, and a value for a range is a mean over photon energy. The dip is the lowest clear local minimum from 390 to 750 nm, and its place is only rough.", "The lowest plasmon is taken as the first energy at which ε₁ rises through zero with an ε₂ under 2, or under 5 if that zero is sharp. The strongest peak of energy loss can lie far higher. Over 8 eV ε₁ often grazes zero, so the plasmon can be many eV wide, and another zero could have counted. Its energy hasn't been tested against measurement."], "values": {"unscreened_plasma_energy_of_free_electrons_eV": 2.59, "least_unscreened_plasma_energy_over_polarisations_eV": 1.01, "polarisation_of_plasmon_and_onset": "along c", "lowest_plasmon_eV": 11.59, "interband_onset_eV": null, "reflectance_percent": {"450 nm": 46, "550 nm": 47, "633 nm": 48, "650 nm": 47}, "permittivity_at_633_nm": {"ε1": 4.4, "ε2": 18}, "dip_in_reflectance": {"wavelength_nm": 490, "reflectance_percent": 43}, "interband_ε2": {"0.5 eV": 20, "0.75 eV": 21, "1 eV": 22, "1.25 eV": 21, "1.5 eV": 17, "2 eV": 18, "3 eV": 14, "5 eV": 6.4}, "colour_CIELAB": {"L*": 74, "a*": 2, "b*": 1, "C*": 2}, "sunlight_absorbed_by_an_opaque_piece_percent": 52, "daylight_through_a_10_nm_film_percent": 28, "width_of_hyperbolic_range_eV": 0.0, "absorption_of_a_small_sphere_in_water_um2_per_um3": {"400 to 700 nm": 15, "700 to 1350 nm": 5.9}, "mean_interband_ε2_from_800_to_2500_nm": 21}, "structure": {"cell": {"a": 4.695, "b": 27.298, "c": 4.382}, "sites": [["Sr", "4c", 0, 0.2022, 0.25], ["Ac", "4c", 0, 0.9305, 0.25], ["Ga", "4c", 0, 0.3343, 0.25], ["Ga", "4c", 0, 0.5235, 0.25], ["Ga", "4c", 0, 0.6162, 0.25]], "relaxed_in": "r²SCAN", "starting_structure": "a calculated one from the Alexandria database"}, "ground_state": {"method": "r²SCAN", "program": "dft", "energy_above_hull_meV_per_atom": 4, "magnetic_order": "none"}, "notes_on_the_results": {"notes": ["The free electrons' plasma energy is 2.59 eV (3.0 along a, 1.0 along b and 3.2 along c). The plasmon is given for light polarised along c, where the crystal conducts best. That polarisation's ε₁ first rises through zero at 0.53 eV, but with an ε₂ of 17 that is too damped to count as a plasmon. The lowest zero that is sharp, or has little loss, is the plasmon at 11.59 eV.", "Up to 8 eV, the mean ε₂ of the transitions between bands has a local peak of 22 at 1.0 eV. For light polarised along c, the ε₂ of the transitions between bands is already over 1 at 0.3 eV, the lowest energy that is looked at, so no onset is given. A clear window, in which it stays under 1 just above the plasmon, is looked for only where the plasmon lies under 5 eV.", "At 633 nm, by axis, ε is 4.3 + 10i along a, 8.7 + 21i along b and 0.12 + 22i along c. Depending on the polarisation, it reflects 37% along a, 50% along b and 55% along c, a contrast of 18 points.", "The absorption of a small sphere of it in water has no strong, clear peak between 0.5 and 5 eV, but rises to 81 μm² per μm³ by 5 eV. The sphere's plasmon needs ε₁ near −3.5 and a small ε₂.", "From 2.66 eV to 4.26 eV, ε₁ is negative for one polarisation and positive for another, and that is the widest of several such stretches. But to count as hyperbolic it has to be larger in size than ε₂ in both, and no such range is 0.05 eV wide. Within that stretch it comes nearest at 3.08 eV, where ε is 3.9 + 10i along a, −3.2 + 15i along b and −4.9 + 13i along c."]}, "run_times": {"this_property": ["r²SCAN single point with independent-particle optics (10 atoms, 200 k-points, 111 empty bands, k·p interpolation between the k-points): 60 min on 4 vCPUs (Intel Xeon)."]}}